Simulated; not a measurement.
{"series": "Knocking Ge, kicked with any ligands of its own, off Si₀.₅Ge₀.₅(100)-(2×1), with one H on each dimer atom, along the normal, after a modification (3 in the cell, or 2.4 per nm²)", "what_changes": "the modifier, and with it the site", "about": "These values are gathered from the members' own records, and the series may have further members that aren't given here. A pair of members is compared in the methods that have both. The methods disagree on it if two put it in opposite orders, each by more than any stated margin, and it's otherwise too close to tell if one is within that margin. Signs are counted likewise. A percentage is null where the mean size is within the margin. Agreement between methods doesn't show that they're right.", "quantities": [{"quantity": "the least kick that takes it off, in eV", "methods_and_checks": ["Molecular dynamics in r²SCAN in VASP, on few k-points, with each threshold found to within 3%. Where surfaces are compared, each has one site, chosen for its few bonds to the host, and beside a foreign atom if any is. It needn't be the easiest site. A group's atoms all get the same velocity, and the threshold for a recoil of just one of them could be quite different. A sample was searched again in other functionals. Three thresholds in r²SCAN were checked against electron-beam damage. A threshold's largest part is the energy to free an atom, which was checked by 24 elements' cohesive energies, without zero-point or spin–orbit terms. In r²SCAN those are a mean of 0.36 eV (6%) off, and the differences between elements 0.51 eV (25%), of which 94% have the right sign. The three thresholds meet the marks that were set beforehand, and those differences miss theirs, of 20%. Neither check has a surface of this sort, so it's unchecked."], "members": [{"member": "added HCl: GeH₂ from atom 77, with 2 bonds to Ge", "r²SCAN": 5.04}, {"member": "added HF: GeH₂ from atom 77, with 2 bonds to Ge and Si", "r²SCAN": 5.49}]}, {"quantity": "the frozen removal energy, in eV", "methods_and_checks": ["In VASP, on few k-points. The energy to take the kicked atoms far away with every atom frozen, theirs and the slab's, as single points on the r²SCAN structure. The slab and the free atoms are each neutral, and each the lowest that a few starting spins led to. The other methods start from r²SCAN's electronic states, and only rVV10 has long-range dispersion. Nothing relaxes, so it's more than a desorption energy. It can't be measured."], "members": [{"member": "added HCl: GeH₂ from atom 77, with 2 bonds to Ge", "r²SCAN": 4.25, "r²SCAN+rVV10": 4.46, "PBEsol": 4.23, "RPBE": 3.35, "HSE06": 4.22}, {"member": "added HF: GeH₂ from atom 77, with 2 bonds to Ge and Si", "r²SCAN": 4.42, "r²SCAN+rVV10": 4.61, "PBEsol": 4.4, "RPBE": 3.62, "HSE06": 4.4}], "agreement": {"margin": 0.1, "all methods": {"on_each_member's_sign": {"agree": 2, "disagree": 0}, "on_each_pair's_order": {"agree": 1, "disagree": 0}}, "r²SCAN+rVV10 against r²SCAN": {"on_each_member's_sign": {"agree": 2, "disagree": 0}, "on_each_pair's_order": {"agree": 1, "disagree": 0}, "mean_difference": 0.2, "mean_absolute_difference_as_percent_of_the_mean_size": 4.6, "mean_absolute_difference_in_changes_between_members_as_percent_of_their_mean_size": 11.8}, "PBEsol against r²SCAN": {"on_each_member's_sign": {"agree": 2, "disagree": 0}, "on_each_pair's_order": {"agree": 1, "disagree": 0}, "mean_difference": -0.02, "mean_absolute_difference_as_percent_of_the_mean_size": 0.5, "mean_absolute_difference_in_changes_between_members_as_percent_of_their_mean_size": 0.0}, "RPBE against r²SCAN": {"on_each_member's_sign": {"agree": 2, "disagree": 0}, "on_each_pair's_order": {"agree": 1, "disagree": 0}, "mean_difference": -0.85, "mean_absolute_difference_as_percent_of_the_mean_size": 19.6, "mean_absolute_difference_in_changes_between_members_as_percent_of_their_mean_size": 58.8}, "HSE06 against r²SCAN": {"on_each_member's_sign": {"agree": 2, "disagree": 0}, "on_each_pair's_order": {"agree": 1, "disagree": 0}, "mean_difference": -0.025, "mean_absolute_difference_as_percent_of_the_mean_size": 0.6, "mean_absolute_difference_in_changes_between_members_as_percent_of_their_mean_size": 5.9}}}]}